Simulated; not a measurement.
{"formula": "CsB3O5", "space_group": "P2_12_12_1", "property": "lattice thermal conductivity", "of": {"temperature_K": 600}, "method": {"name": "the phonons' Boltzmann equation with three-phonon, four-phonon and isotope scattering, and wave-like tunnelling between branches, on forces from r²SCAN", "program": "The DFT code, phono3py 4.13 and FourPhonon 1.3, with our own scripts for the force constants", "known_error": "In our tests near 300 K, some in PBEsol, crystals that were too anharmonic for this method or had imaginary modes came out at 0.3 to 4 times the measured value."}, "notes": ["Wavevectors q are in the reciprocal axes of the conventional cell.", "The remaining notes are on the crystal's structure and ground state.", "The gap in r²SCAN is typically 20 to 30% too narrow, by our tests."], "caution": "Some of these results are doubtful; see the notes after them.", "values": {"conductivity_W_per_m_K": null}, "structure": {"cell": {"a": 6.047, "b": 8.48, "c": 9.599}, "sites": [["Cs", "4a", 0.0072, 0.2359, 0.1326], ["B", "4a", 0.0306, 0.9255, 0.8038], ["B", "4a", 0.071, 0.1472, 0.6445], ["B", "4a", 0.2364, 0.6275, 0.033], ["O", "4a", 0.0447, 0.7697, 0.7745], ["O", "4a", 0.0891, 0.5619, 0.944], ["O", "4a", 0.1277, 0.4804, 0.6026], ["O", "4a", 0.1682, 0.03, 0.7387], ["O", "4a", 0.2502, 0.2159, 0.5608]], "relaxed_in": "r²SCAN", "starting_structure": "a measured one from the Crystallography Open Database"}, "ground_state": {"method": "r²SCAN", "program": "dft", "energy_above_hull_meV_per_atom": 0, "magnetic_order": "none"}, "notes_on_the_results": {"notes": ["The conductivity isn't settled, since the calculation gives its phonons a mean width of 9.3% of their frequencies, which is too wide for the method, whose limit is 8%. That width may be the method's error, since the crystal has stiff bonds, with phonons up to 1529 cm⁻¹, and where such bonds swing, as in a molecular ion, this method can overstate four-phonon scattering. Without four-phonon scattering, whose calculated rates are unsure once they are so high, the mean width would be 4.3%. The fitted force constants give no imaginary phonon.", "The solution itself came to 1.14 W/(m K), as a mean over directions. That and the figures below may be far off, and count as no values. In our tests, crystals that were too anharmonic mostly came out at 0.4 to 0.9 times their measured conductivities, but CuI at 4 times. The force constants were fitted to the forces in 70 randomly displaced supercells, with Born charges found by perturbation theory with r²SCAN.", "By direction, the solution came to 0.88 W/(m K) along a, 1.46 along b and 1.10 along c.", "The heat capacity is 2.41 MJ/(m³ K). In displacements as large as classical thermal motion's, the cubic forces are 16% of the harmonic ones. The strongest bonds set that figure, which says little of a loosely held atom. Over all the modes, most of which carry little heat, the phonons' widths are on average 9.3% of their frequencies, and would be 4.3% without four-phonon scattering. Four-phonon collisions make 25% of the scattering of those that carry the heat.", "Half of the heat is carried by phonons below 227 cm⁻¹, and nine tenths below 657, in a spectrum that reaches 1529 and whose widest gap runs from 1111 to 1251. Half is carried by free paths of over 1.1 nm, in modes that hold 5.2% of the heat capacity. Half is carried by phonons that are faster than 1.9 km/s, and half by those that live longer than 0.57 ps. These medians follow whichever modes still carry the heat, so more scattering can raise them.", "By frequency, in steps of 100 cm⁻¹ from zero, the shares of the heat are 41, 7, 11, 5, 6, 14, 7, 1 and 3%, with 5% above 900. By branch, counted from the lowest at each wavevector, the first 6 carry 16, 10, 4, 3, 0 and 0%, and the other 102 together 67%.", "These are the 8 modes with the largest shares of the heat on this mesh of 175 wavevectors, each with its number of equivalent wavevectors, its frequency, speed and lifetime, and their joint share: branch 1 at q = (1/7, 1/5, 1/5), ×8, 21 cm⁻¹, 2.5 km/s, 4.7 ps, 3.2%; branch 3 at q = (0, 0, 1/5), ×2, 20 cm⁻¹, 2.8 km/s, 9.3 ps, 2.2%; branch 1 at q = (1/7, 0, 1/5), ×4, 8 cm⁻¹, 2.0 km/s, 7.0 ps, 1.7%; branch 2 at q = (0, 1/5, 0), ×2, 22 cm⁻¹, 2.5 km/s, 7.0 ps, 1.6%; branch 1 at q = (0, 1/5, 0), ×2, 18 cm⁻¹, 2.2 km/s, 7.9 ps, 1.4%; branch 1 at q = (1/7, 0, 0), ×2, 18 cm⁻¹, 2.0 km/s, 9.3 ps, 1.4%; branch 2 at q = (0, 0, 1/5), ×2, 19 cm⁻¹, 2.4 km/s, 7.8 ps, 1.4%; branch 1 at q = (1/7, 1/5, 0), ×4, 29 cm⁻¹, 2.3 km/s, 3.6 ps, 1.2%. The modes nearest Γ also stand for the longer waves that the mesh misses, so their shares, and those of the lowest frequencies, depend on the mesh. The four-phonon rates are sampled at random, so the lifetime and share of a mode that is scattered mostly that way can be far off.", "It would be 18% higher without four-phonon scattering, 2% higher with one isotope of each element, and the same by relaxation times. Tunnelling between modes gives 56% of it, or 0.64 W/(m K), which is left out of the shares of the heat above. Our own correction for the longest sound waves, which phono3py's mesh samples poorly, gives 4% of the conductivity. In grains of 100 nm, whose walls scatter every phonon, it is 1.12 W/(m K), or 98% as much. That includes 0.64 W/(m K) of tunnelling, which was calculated again with the walls' scattering added to the modes' widths. Of the heat in those grains, tunnelling aside, half is carried below 242 cm⁻¹ and nine tenths below 662, and the lowest three branches carry 27%. With tunnelling, the conductivity within such a grain is 0.86 W/(m K) along a, 1.43 along b and 1.08 along c. Tunnelling isn't calculated again for the mean values without four-phonon scattering and with one isotope of each element, but is held at 0.64 W/(m K).", "By the fitted force constants, the lowest optical mode at Γ is 32 cm⁻¹, moving the atoms mostly along b, with 83% of its kinetic energy on Cs and 14% on O; and the lowest mode of the waves that double the cell, at q = (1/2, 0, 0), is 27 cm⁻¹, with 82% of its kinetic energy on Cs and 14% on O. Under 40 cm⁻¹ the fit can be off by tens of cm⁻¹, and can hide a weak instability. A mode can be low because its atoms are heavy, so these shares needn't show which atom is held most loosely.", "At 600 K its phonons are strongly damped. Heat then also shifts their frequencies, which is left out, and can change the value by a third or more. The widths and the four-phonon share may be too high, and the conductivity too low, since the crystal has stiff bonds, with phonons up to 1529 cm⁻¹, and where such bonds swing, as in a molecular ion, this method can overstate four-phonon scattering.", "A separate calculation of its harmonic spectrum, by frozen waves, found no imaginary mode at its own wavevectors."]}, "run_times": {"this_property": ["Drawing of randomly displaced supercells: 6 s on 4 vCPUs (Intel Xeon).", "r²SCAN single point, 74 runs: from 8 s (108 atoms, 2 k-points) to 34 s (180 atoms, 4 k-points) on 16 vCPUs (AMD EPYC), summing to 21 min.", "r²SCAN DFPT permittivity and Born charges with their ground state (36 atoms, 24 k-points, further k-points of its own for the field's response): 25 s on 16 vCPUs (AMD EPYC).", "phono3py and FourPhonon, phonon Boltzmann transport with three-phonon scattering and randomly sampled four-phonon processes, after a fit of force constants to given forces (36 atoms, 175 three-phonon q-points): 12 min on 16 vCPUs (AMD EPYC).", "Together these used 8.9 vCPU-hours."]}}